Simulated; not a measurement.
{"material": "Ag(111) on Sr-ended SrHfO₃(010) (orthorhombic perovskite structure)", "family": "metal films on oxides and halides", "design": {"metal": "Ag(111)", "substrate": "SrHfO3(010):Sr"}, "interface": "Ag(111) on Sr-ended SrHfO₃(010) (orthorhombic perovskite structure)", "metal_structure": "fcc", "model": "A clean film on a clean face, at 0 K. It is strained to a common cell with at least six of its atoms to a layer, and never to a smaller one or a multiple of that, even where the two lattices match, so it usually meets the face at many different sites. The work of adhesion is the work to part them, or twice the metal's surface energy if that is less. The contact angle follows from it by the Young–Dupré equation.", "method": "r²SCAN+rVV10 with PAW at 450 eV, in the DFT code. The learned potential PET-MAD searched for the face's reconstruction and the film's placing, and DFT relaxed the lowest that it found, with the ceramic's lower half held and the film's outer layers rigid. There is no dipole correction. Each material's crystal and surface energy, and an insulator's band edges, were calculated once beforehand, and aren't among this design's timed runs.", "check_against_measurements": {"summary": "The work of adhesion was compared with published wetting, mostly read at second hand (Harding 1970, Ogino 1973, Li 1992, Gladkikh 2015, and others). Nearly all is of liquid drops, whose works were divided by 0.78, the median ratio of the liquids' measured tensions to the calculated surface energies. On 46 pairs, changes were 0.73 J/m² off, against 0.84 for predicting none, but changes of substrate alone were no better than predicting none, and Fe, Co and Ni on silica came out about 1 J/m² too low. So the least change is supported only for a change of metal. A single contact angle, fitted to all pairs, does better, at 0.60. Pairs that reacted in the laboratory were left out, though some are allowed here, such as Ti on MgO. The angle was not scored, and the height and the barrier are unchecked. Three pairs that were found later, on Y₂O₃ and BaTiO₃, were missed by 0.4 to 0.6 J/m², and leave those figures nearly as they are. Only 16 of the listed crystals were compared, so the rest are unchecked, as are films of Sb, Bi and compounds.", "properties": {"work of adhesion": {"bar": "missed, with an error in a change of 0.73 J/m² where at most 0.45 was allowed, and 73% of signs right where 80% were needed", "least_change_taken_as_resolved": "0.8 J/m²"}}, "failed": {"a work of adhesion's change between two substrates": "an error in a change of 0.68 J/m², against a bar of 0.45 and 0.60 for predicting no change"}}, "warnings": ["This face's ending names its highest atoms, or an ionic crystal's highest cation, which needn't make up its whole outer plane."], "work_of_adhesion_J_per_m2": 0.71, "work_to_part_J_per_m2": 0.71, "work_to_part_before_sides_relax_J_per_m2": 0.82, "work_to_part_by_PET_MAD_J_per_m2": 0.46, "given_back_as_sides_relax_J_per_m2": {"film": 0.08, "ceramic": 0.02}, "contact_angle_degrees": 115, "metal_surface_energy_J_per_m2": 1.24, "ceramic_surface_energy_mean_of_both_faces_J_per_m2": 1.52, "first_layer_above_highest_ceramic_atom_angstrom": 2.69, "first_layer_to_nearest_ceramic_atom": {"Ag–Sr": {"least_angstrom": 3.14, "mean_angstrom": 3.34, "film_atoms": 14, "film_atoms_near_the_least": 12, "near_means_within_angstrom": 0.35}, "Ag–O": {"least_angstrom": 2.46, "mean_angstrom": 3.2, "film_atoms": 14, "film_atoms_near_the_least": 4, "near_means_within_angstrom": 0.35}, "Ag–Hf": {"least_angstrom": 4.5, "mean_angstrom": 4.99, "film_atoms": 14, "film_atoms_near_the_least": 4, "near_means_within_angstrom": 0.35}}, "in_the_top_angstrom_of_a_cell_of_the_bare_face": "2 O and 2 Sr", "area_angstrom2": 99.8, "film_principal_strains": [0.0376, -0.0449], "angle_as_laid_between_film_shortest_in_plane_bond_and_face_shortest_repeat_degrees": 0.0, "k_mesh": [5, 2, 1], "electron_barrier_with_HSE06_edges_eV": 3.13, "ceramic_HSE06_gap_on_its_mesh_eV": 5.88, "barrier_range_over_the_middle_atoms_eV": 0.59, "barrier_definition": "The bulk's HSE06 conduction edge, lined up on the electrostatic potential at the slab's middle atoms, less the slab's r²SCAN+rVV10 Fermi level. The range is the span of those atoms' line-ups. That span is between single sites of a thin, relaxed slab, and isn't the mean's error. In 173 test designs the innermost atoms alone moved the mean by at most about 0.25 eV.", "bulk_HSE06_and_r2SCAN_edges_seconds_on_16_CPUs": 79, "crystals": ["SrHfO₃ is indexed in Pnma, with a = 5.781 Å, b = 8.139 Å, c = 5.754 Å, as DFT relaxed it. It started from the Materials Project's entry mp-3378, which PET-MAD relaxed first."], "structure_relaxed_by_PET_MAD": {"cell_angstrom": [[5.754, 0.0, 0.0], [0.0, 17.343, 0.0], [0.0, 0.0, 27.382]], "elements": ["Sr", "Sr", "Sr", "Sr", "Sr", "Sr", "O", "O", "O", "O", "O", "O", "O", "O", "O", "O", "O", "O", "Hf", "Hf", "Hf", "Hf", "Hf", "Hf", "O", "O", "O", "O", "O", "O", "Sr", "Sr", "Sr", "Sr", "Sr", "Sr", "O", "O", "O", "O", "O", "O", "O", "O", "O", "O", "O", "O", "Hf", "Hf", "Hf", "Hf", "Hf", "Hf", "O", "O", "O", "O", "O", "O", "Ag", "Ag", "Ag", "Ag", "Ag", "Ag", "Ag", "Ag", "Ag", "Ag", "Ag", "Ag", "Ag", "Ag", "Ag", "Ag", "Ag", "Ag", "Ag", "Ag", "Ag", "Ag", "Ag", "Ag", "Ag", "Ag", "Ag", "Ag", "Ag", "Ag", "Ag", "Ag", "Ag", "Ag", "Ag", "Ag", "Ag", "Ag", "Ag", "Ag", "Ag", "Ag", "Ag", "Ag", "Ag", "Ag", "Ag", "Ag", "Ag", "Ag", "Ag", "Ag", "Ag", "Ag", "Ag", "Ag"], "positions_angstrom": [[5.678, 11.75, 11.714], [5.678, 0.205, 11.72], [5.7, 5.949, 11.694], [2.952, 14.657, 11.731], [2.923, 3.083, 11.699], [2.943, 8.877, 11.718], [5.379, 14.288, 11.806], [5.377, 2.801, 11.818], [5.397, 8.508, 11.828], [3.239, 17.268, 11.826], [3.25, 5.647, 11.82], [3.257, 11.402, 11.802], [1.687, 13.25, 10.059], [1.656, 1.676, 10.053], [1.68, 7.463, 10.056], [1.202, 16.134, 10.073], [1.215, 4.564, 10.047], [1.198, 10.35, 10.056], [2.866, 0.015, 9.832], [2.878, 5.799, 9.826], [2.874, 11.578, 9.83], [0.004, 14.46, 9.835], [-0.005, 2.906, 9.823], [0.003, 8.682, 9.829], [4.549, 12.771, 9.51], [4.536, 1.224, 9.523], [4.554, 6.989, 9.52], [4.085, 15.674, 9.543], [4.088, 4.114, 9.512], [4.086, 9.875, 9.527], [2.909, 14.3, 7.725], [2.909, 2.738, 7.725], [2.909, 8.519, 7.725], [5.721, 17.191, 7.725], [5.721, 5.629, 7.725], [5.721, 11.41, 7.725], [2.471, 11.649, 7.725], [2.471, 0.087, 7.725], [2.471, 5.868, 7.725], [0.405, 14.539, 7.725], [0.405, 2.977, 7.725], [0.405, 8.758, 7.725], [4.238, 15.82, 6.043], [4.238, 4.258, 6.043], [4.238, 10.039, 6.043], [4.392, 12.93, 6.042], [4.392, 1.368, 6.042], [4.392, 7.149, 6.042], [0.056, 14.429, 5.801], [0.056, 2.867, 5.801], [0.056, 8.648, 5.801], [2.821, 17.32, 5.801], [2.821, 5.758, 5.801], [2.821, 11.539, 5.801], [1.328, 16.001, 5.5], [1.328, 4.439, 5.5], [1.328, 10.22, 5.5], [1.549, 13.111, 5.503], [1.549, 1.549, 5.503], [1.549, 7.33, 5.503], [4.979, 3.271, 14.474], [7.816, 3.268, 14.857], [6.519, 5.748, 14.837], [5.334, 8.267, 14.403], [9.352, 5.742, 14.438], [8.176, 8.218, 14.873], [6.936, 10.719, 14.794], [5.725, 13.228, 14.737], [9.8, 10.725, 14.725], [8.581, 13.195, 14.812], [7.368, 15.678, 14.806], [6.175, 0.814, 14.88], [10.267, 15.693, 14.796], [9.0, 0.78, 14.487], [4.611, 1.7, 17.061], [7.537, 1.682, 17.198], [6.268, 4.138, 17.155], [5.002, 6.653, 17.023], [9.209, 4.2, 17.087], [7.915, 6.61, 17.184], [6.648, 9.077, 17.134], [5.447, 11.589, 17.136], [9.577, 9.122, 17.139], [8.327, 11.574, 17.177], [7.1, 14.062, 17.175], [5.876, 16.548, 17.201], [9.98, 14.07, 17.164], [8.768, 16.572, 17.132], [4.397, 0.04, 19.53], [7.274, 0.04, 19.53], [6.041, 2.518, 19.53], [4.808, 4.996, 19.53], [8.918, 2.518, 19.53], [7.685, 4.996, 19.53], [6.452, 7.473, 19.53], [5.219, 9.951, 19.53], [9.329, 7.473, 19.53], [8.096, 9.951, 19.53], [6.863, 12.428, 19.53], [5.63, 14.906, 19.53], [9.74, 12.428, 19.53], [8.507, 14.906, 19.53], [4.671, 3.344, 21.882], [7.548, 3.344, 21.882], [6.315, 5.822, 21.882], [5.082, 8.299, 21.882], [9.192, 5.822, 21.882], [7.959, 8.299, 21.882], [6.726, 10.777, 21.882], [5.493, 13.254, 21.882], [9.603, 10.777, 21.882], [8.37, 13.254, 21.882], [7.137, 15.732, 21.882], [5.904, 0.866, 21.882], [10.014, 15.732, 21.882], [8.781, 0.866, 21.882]]}, "structure_relaxed_by_DFT": {"cell_angstrom": [[5.754, 0.0, 0.0], [0.0, 17.343, 0.0], [0.0, 0.0, 27.382]], "elements": ["Sr", "Sr", "Sr", "Sr", "Sr", "Sr", "O", "O", "O", "O", "O", "O", "O", "O", "O", "O", "O", "O", "Hf", "Hf", "Hf", "Hf", "Hf", "Hf", "O", "O", "O", "O", "O", "O", "Sr", "Sr", "Sr", "Sr", "Sr", "Sr", "O", "O", "O", "O", "O", "O", "O", "O", "O", "O", "O", "O", "Hf", "Hf", "Hf", "Hf", "Hf", "Hf", "O", "O", "O", "O", "O", "O", "Ag", "Ag", "Ag", "Ag", "Ag", "Ag", "Ag", "Ag", "Ag", "Ag", "Ag", "Ag", "Ag", "Ag", "Ag", "Ag", "Ag", "Ag", "Ag", "Ag", "Ag", "Ag", "Ag", "Ag", "Ag", "Ag", "Ag", "Ag", "Ag", "Ag", "Ag", "Ag", "Ag", "Ag", "Ag", "Ag", "Ag", "Ag", "Ag", "Ag", "Ag", "Ag", "Ag", "Ag", "Ag", "Ag", "Ag", "Ag", "Ag", "Ag", "Ag", "Ag", "Ag", "Ag", "Ag", "Ag"], "positions_angstrom": [[5.688, 11.744, 11.645], [5.689, 0.193, 11.652], [5.699, 5.934, 11.621], [2.953, 14.634, 11.668], [2.926, 3.074, 11.616], [2.938, 8.864, 11.653], [5.392, 14.31, 11.805], [5.381, 2.842, 11.815], [5.396, 8.52, 11.818], [3.227, 17.316, 11.83], [3.246, 5.668, 11.813], [3.254, 11.412, 11.803], [1.667, 13.231, 10.047], [1.627, 1.655, 10.036], [1.656, 7.444, 10.038], [1.232, 16.116, 10.061], [1.246, 4.544, 10.026], [1.224, 10.332, 10.042], [2.866, 0.019, 9.809], [2.877, 5.805, 9.798], [2.876, 11.577, 9.813], [0.011, 14.463, 9.82], [-0.0, 2.912, 9.802], [0.008, 8.686, 9.804], [4.528, 12.8, 9.516], [4.509, 1.258, 9.527], [4.53, 7.018, 9.516], [4.113, 15.707, 9.553], [4.116, 4.146, 9.509], [4.111, 9.903, 9.522], [2.909, 14.3, 7.725], [2.909, 2.738, 7.725], [2.909, 8.519, 7.725], [5.721, 17.191, 7.725], [5.721, 5.629, 7.725], [5.721, 11.41, 7.725], [2.471, 11.649, 7.725], [2.471, 0.087, 7.725], [2.471, 5.868, 7.725], [0.405, 14.539, 7.725], [0.405, 2.977, 7.725], [0.405, 8.758, 7.725], [4.238, 15.82, 6.043], [4.238, 4.258, 6.043], [4.238, 10.039, 6.043], [4.392, 12.93, 6.042], [4.392, 1.368, 6.042], [4.392, 7.149, 6.042], [0.056, 14.429, 5.801], [0.056, 2.867, 5.801], [0.056, 8.648, 5.801], [2.821, 17.32, 5.801], [2.821, 5.758, 5.801], [2.821, 11.539, 5.801], [1.328, 16.001, 5.5], [1.328, 4.439, 5.5], [1.328, 10.22, 5.5], [1.549, 13.111, 5.503], [1.549, 1.549, 5.503], [1.549, 7.33, 5.503], [4.959, 3.254, 14.294], [7.784, 3.23, 14.673], [6.514, 5.739, 14.67], [5.323, 8.268, 14.264], [9.329, 5.716, 14.27], [8.163, 8.205, 14.698], [6.917, 10.713, 14.608], [5.696, 13.226, 14.536], [9.767, 10.731, 14.486], [8.553, 13.189, 14.626], [7.333, 15.661, 14.608], [6.141, 0.794, 14.7], [10.237, 15.68, 14.594], [8.965, 0.74, 14.245], [4.574, 1.682, 16.817], [7.512, 1.654, 16.952], [6.241, 4.108, 16.911], [4.98, 6.64, 16.793], [9.191, 4.187, 16.834], [7.905, 6.59, 16.946], [6.64, 9.062, 16.901], [5.425, 11.572, 16.874], [9.581, 9.117, 16.878], [8.318, 11.556, 16.928], [7.077, 14.038, 16.928], [5.849, 16.52, 16.95], [9.963, 14.053, 16.915], [8.745, 16.557, 16.88], [4.397, 0.013, 19.234], [7.274, 0.013, 19.234], [6.041, 2.49, 19.234], [4.808, 4.968, 19.234], [8.918, 2.49, 19.234], [7.685, 4.968, 19.234], [6.452, 7.446, 19.234], [5.219, 9.923, 19.234], [9.329, 7.446, 19.234], [8.096, 9.923, 19.234], [6.863, 12.401, 19.234], [5.63, 14.878, 19.234], [9.74, 12.401, 19.234], [8.507, 14.878, 19.234], [4.671, 3.316, 21.587], [7.548, 3.316, 21.587], [6.315, 5.794, 21.587], [5.082, 8.272, 21.587], [9.192, 5.794, 21.587], [7.959, 8.272, 21.587], [6.726, 10.749, 21.587], [5.493, 13.227, 21.587], [9.603, 10.749, 21.587], [8.37, 13.227, 21.587], [7.137, 15.704, 21.587], [5.904, 0.839, 21.587], [10.014, 15.704, 21.587], [8.781, 0.839, 21.587]]}, "run_times": ["search of a film's placings with PET-MAD (116 atoms): 85 s on 16 vCPUs (AMD EPYC).", "r²SCAN+rVV10 relaxation of a slab, 5 runs (56 to 116 atoms): 149 to 567 s each on 16 vCPUs (AMD EPYC, Intel Xeon).", "r²SCAN+rVV10 levels of a slab (116 atoms): 163 s on 16 vCPUs (Intel Xeon)."]}